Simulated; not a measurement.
{"property": "binding energies and charge levels of a defect pair", "host": "bulk 2H-WS₂", "formula": "WS2", "space_group": "P6_3/mmc", "defect": "Re on a site of W next to an interstitial H", "symbol": "Re_W–H_i", "method": "The defects' values and the gaps are calculated by DFT, and not measured. The main ones are the hybrid HSE06's, with r²SCAN's beside them where those were obtained. The program is the DFT code, a plane-wave PAW code, at 420 eV, with one mean-value k-point in each supercell. In every functional the cell is held at the measured lattice, and the host's sites and the distances between them are r²SCAN's. At each charge r²SCAN relaxed many starts in the small cell (sites, bonds made or broken, spins and random moves), and the best of those in the main cell. HSE06 then relaxed the best few at the charges that might be stable, with further starts where a carrier might settle on one atom. Charged cells have Kumagai and Oba's correction (Phys. Rev. B 89, 195205), by our own code, with the static permittivity. Band edges are the perfect crystal's in the same functional, a hybrid's from a coarse mesh plus r²SCAN's change to a fine one, and they aren't shifted to the measured gap. As a check of the size, r²SCAN's lowest structures were relaxed again in the large cell. There is no spin–orbit coupling, dispersion term or vibrational energy. Each run's spin is collinear and fixed. Open shells with no net spin were tried only on dangling bonds in a covalent crystal, or where some moments had turned over by themselves. Holes on separate anions were mostly tried only with parallel spins, so their net spin is undecided.", "known_error": "Against 60 measured levels of pairs, most of them in Si and none a deep one in an oxide, this method's HSE06 missed by 0.09 eV on average and by at most 0.42, so close levels or spins may be in the wrong order, and 14 of the 60 came out metastable or at or beyond a band's edge. Against 18 measured binding energies HSE06 missed by 0.21 eV on average and by at most 0.74, nearly always binding too strongly. Other functionals' values weren't checked against measurements. Levels in wide-gap oxides and nitrides are probably less sure, since they move with the share of exact exchange. The large cell moved about 95% of r²SCAN's levels and bindings by 0.09 eV or less, though it tends to move a layered host's further. Searching 61 defects again, with three times the random moves, found a lower state in HSE06 for 5 of them, by 0.2 to 0.5 eV, and at 7 of 183 stable charges.", "definitions": "The two parts are nearest neighbours of their kinds of site, and an interstitial lies beside its partner or on an atom beside it. A binding energy is the separate parts' energy less the pair's, so it's positive where they attract. At a fixed charge the parts share it in the cheapest way that their counted states allow, which may leave a hole (h⁺) or an electron (e⁻) to the crystal. At a given Fermi level each has its own stable charge, and electrons come and go at that level. A neutral defect is the lowest of its neutral state and its charged ones with their carriers given to the crystal, at the band's edge or self-trapped. Each charge has the lowest sites, shape and spin that were found for it, so a level may join states on unlike sites. Levels are thermodynamic. Stable charges, structures and unlabelled values are HSE06's. A level at or just beyond an edge is of a localised state, and may lie inside the real gap, above all where HSE06's is too narrow. Another functional's values are for the same charges, from its own valence band, and may lie outside its own gap. They're left out where no such state was obtained in it, or its lowest isn't counted. A state isn't counted if a carrier has over 30% of its weight spread on the far half of the atoms, so shallow, hydrogen-like levels are missing, and such a donor or acceptor shows as charged across the gap. Nor is one in which the host breaks down at an extreme charge, by joining its anions with more holes than the parts bring or by further atoms leaving their sites, though most that have a milder charge's shape do count, as do most pairs with v_O at +2. Such states weren't searched in full. A state's energy is its cell's less the perfect cell's, with its electrons exchanged at the valence band's top and no reservoir for its atoms. Its nearest atoms are in Å from its middle. An atom's moment is the spin in its share of the cell, which can be a neighbour's dangling bond's. A small v is a vacancy.", "notes_with_values_in_HSE06_unless_they_name_another_method": ["Some of these results are doubtful; see the notes after them."], "band_gap_eV": {"HSE06": 1.51, "r2SCAN": 1.09}, "binding_energies": {"at_fixed_charge": [{"reaction": "Re_W(+1) + H_i(+1) → Re_W–H_i(+2)", "binding_eV": {"HSE06": -0.42, "r2SCAN": -0.4, "r2SCAN_in_the_large_cell": -0.32}}, {"reaction": "Re_W(0) + H_i(0) → Re_W–H_i(0)", "binding_eV": {"HSE06": 1.19, "r2SCAN": 1.12, "r2SCAN_in_the_large_cell": 1.12}}], "by_fermi_level_in_HSE06": [{"fermi_level": "the valence band's top", "reaction": "Re_W(+1) + H_i(+1) → Re_W–H_i(+2)", "binding_eV": {"HSE06": -0.42}}, {"fermi_level": "mid-gap", "reaction": "Re_W(+1) + H_i(+1) + 2 e⁻ → Re_W–H_i(0)", "binding_eV": {"HSE06": 0.61}}, {"fermi_level": "the conduction band's bottom", "reaction": "Re_W(-1) + H_i(-1) → Re_W–H_i(0) + 2 e⁻", "binding_eV": {"HSE06": 0.82}}], "between_neutral_defects_in_HSE06": {"binding_eV": {"HSE06": 1.19}, "with_their_carriers_in_the_crystal": []}}, "stable_charges_in_HSE06": [2, 0], "charge_transition_levels": [{"transition": "(+2/0)", "above_valence_band_eV": {"HSE06": 0.24, "r2SCAN": 0.08, "r2SCAN_in_the_large_cell": 0.14}, "below_conduction_band_in_HSE06_eV": 1.27}], "levels_of_metastable_charges_between": [{"transition": "(+2/+1)", "above_valence_band_eV": {"HSE06": 0.27, "r2SCAN": 0.11, "r2SCAN_in_the_large_cell": 0.23}, "below_conduction_band_in_HSE06_eV": 1.24}, {"transition": "(+1/0)", "above_valence_band_eV": {"HSE06": 0.21, "r2SCAN": 0.04, "r2SCAN_in_the_large_cell": 0.05}, "below_conduction_band_in_HSE06_eV": 1.3}], "parts_alone": {"Re_W": {"stable_charges_in_HSE06": [1, 0, -1], "charge_transition_levels": [{"transition": "(+1/0)", "above_valence_band_eV": {"HSE06": 1.06, "r2SCAN": 0.87, "r2SCAN_in_the_large_cell": 0.89}, "below_conduction_band_in_HSE06_eV": 0.44}, {"transition": "(0/-1)", "above_valence_band_eV": {"HSE06": 1.47, "r2SCAN": 1.18, "r2SCAN_in_the_large_cell": 1.19}, "below_conduction_band_in_HSE06_eV": 0.03}]}, "H_i": {"stable_charges_in_HSE06": [1, 0, -1], "charge_transition_levels": [{"transition": "(+1/0)", "above_valence_band_eV": {"HSE06": 1.02, "r2SCAN": 0.81, "r2SCAN_in_the_large_cell": 0.83}, "below_conduction_band_in_HSE06_eV": 0.49}, {"transition": "(0/-1)", "above_valence_band_eV": {"HSE06": 1.18, "r2SCAN": 0.89, "r2SCAN_in_the_large_cell": 0.88}, "below_conduction_band_in_HSE06_eV": 0.33}]}}, "states": [{"method": "HSE06", "charge": 2, "stable_for_fermi_levels_eV": [0.0, 0.24], "net_spin_μB": 0, "structure": "One H lies between the sites, with 3 W at 1.85 Å. One Re lies on a 6-fold site of W, with 6 S at 2.37 to 2.38 Å. Those two atoms are 4.81 Å apart.", "energy_eV": {"HSE06": -497.069}, "of_which_Kumagai_Oba_correction_eV": 0.617, "nearest_atoms": ["H 2.36 -0.45 0.00", "Re -2.36 0.45 0.00", "W 0.76 0.47 0.00", "W 2.37 -2.31 0.00", "W 3.97 0.47 0.00", "S -0.81 1.36 -1.55", "S -0.81 1.36 1.55", "S -3.92 1.36 1.54", "S -3.92 1.36 -1.54", "S -2.37 -1.35 1.55", "S -2.37 -1.35 -1.55", "S 2.36 1.39 -1.57", "S 0.76 -1.38 -1.57", "S 0.76 -1.38 1.57", "S 2.36 1.39 1.57", "S 3.97 -1.38 -1.57", "S 3.97 -1.38 1.57", "W -0.81 -2.28 0.00", "W -0.78 3.18 0.00", "W -5.51 0.46 0.00", "W -3.94 3.18 0.00", "W -3.94 -2.27 0.00"], "next_state_found": {"method": "HSE06", "higher_by_eV": {"HSE06": 0.11}, "net_spin_μB": 0, "structure": "One H lies between the sites, with 3 W at 1.85 Å. One Re lies on a 6-fold site of W, with 6 S at 2.37 Å. Those two atoms are 3.66 Å apart."}}, {"method": "HSE06", "charge": 1, "stable_for_fermi_levels_eV": null, "net_spin_μB": 1, "structure": "One Re lies on a 6-fold site of W, with 6 S at 2.35 to 2.65 Å. One H lies between the sites, with 1 S at 1.38 Å. Those two atoms are 4.03 Å apart. Its largest moments, in μB, are 0.60 on Re, 0.12 on H and 0.12 on S.", "energy_eV": {"HSE06": -496.799}, "of_which_Kumagai_Oba_correction_eV": 0.15}, {"method": "HSE06", "charge": 0, "stable_for_fermi_levels_eV": [0.24, 1.51], "net_spin_μB": 0, "structure": "One Re lies on a 6-fold site of W, with 6 S at 2.32 to 2.86 Å. One H lies between the sites, with 1 S at 1.38 Å. Those two atoms are 4.24 Å apart.", "energy_eV": {"HSE06": -496.591}, "of_which_Kumagai_Oba_correction_eV": 0, "nearest_atoms": ["Re 0.00 1.61 1.38", "H 0.00 -1.61 -1.38", "S 0.00 -0.48 -0.57", "S 0.00 -0.28 2.74", "S -1.62 2.46 2.83", "S 1.62 2.46 2.83", "S -1.51 2.40 -0.26", "S 1.51 2.40 -0.26", "S -1.59 -3.05 -0.34", "S 1.59 -3.05 -0.34", "S 1.58 -1.19 -3.42", "S -1.59 -1.19 -3.42", "W 1.55 -1.20 1.17", "W -1.55 -1.20 1.17", "S -0.01 -3.92 -3.40", "W -1.58 4.26 1.26", "W 1.58 4.26 1.25", "W 3.15 1.54 1.23", "W -3.15 1.54 1.23"], "next_state_found": {"method": "HSE06", "higher_by_eV": {"HSE06": 0.42}, "net_spin_μB": 0, "structure": "One H lies between the sites, with 2 W at 1.78 Å. One Re lies 0.32 Å from a 6-fold site of W, with 1 H at 2.30 Å, 6 S at 2.31 to 2.44 Å and 2 W at 2.90 Å. Those two atoms are 2.30 Å apart."}}, {"method": "HSE06", "charge": -1, "stable_for_fermi_levels_eV": null, "net_spin_μB": 1, "structure": "One H lies between the sites, with 2 W at 1.78 to 1.81 Å. One Re lies 0.32 Å from a 6-fold site of W, with 6 S at 2.31 to 2.44 Å, 1 H at 2.40 Å and 2 W at 2.89 Å. Those two atoms are 2.40 Å apart. Its largest moments, in μB, are 0.24 on W and 0.21 on W.", "energy_eV": {"HSE06": -494.514}, "of_which_Kumagai_Oba_correction_eV": 0.133}, {"method": "HSE06", "charge": -2, "stable_for_fermi_levels_eV": null, "net_spin_μB": 0, "structure": "One H lies between the sites, with 1 S at 1.41 Å. One Re lies 0.30 Å from a 6-fold site of W, with 6 S at 2.34 to 2.45 Å, 2 W at 2.82 to 2.98 Å and 1 H at 2.95 Å. Those two atoms are 2.95 Å apart.", "energy_eV": {"HSE06": -492.663}, "of_which_Kumagai_Oba_correction_eV": 0.518}], "search": {"charges_tried": [-4, -3, -2, -1, 0, 1, 2, 3, 4], "r2SCAN_relaxations_in_the_small_cell": 496, "r2SCAN_relaxations_in_the_main_cell": 46, "HSE06_relaxations": 17}, "host_crystal": {"lattice": "measured (Schutte et al., Journal of Solid State Chemistry, 1987, doi:10.1016/0022-4596(87)90057-0), with the atoms relaxed in r²SCAN", "primitive_cell_Å": ["3.1530 0.0000 0.0000", "-1.5765 2.7306 0.0000", "0.0000 0.0000 12.3230"], "atoms_Å": ["W 0.0000 1.8204 3.0808", "W 1.5765 0.9102 9.2423", "S 0.0000 1.8204 7.6779", "S 1.5765 0.9102 4.6451", "S 1.5765 0.9102 1.5164", "S 0.0000 1.8204 10.8066"], "static_permittivity_in_r2SCAN_xx_yy_zz": [13.4, 13.4, 5.8], "supercells": {"small": {"atoms": 72, "nearest_image_Å": 10.9}, "main": {"atoms": 120, "nearest_image_Å": 12.6, "matrix": [[0, -4, 0], [1, 0, 1], [-5, -3, 0]], "k_point": [0.23, 0.27, 0.25]}, "large": {"atoms": 240, "nearest_image_Å": 17.6}}}, "notes_on_the_results": {"notes_with_values_in_HSE06_unless_they_name_another_method": ["HSE06's donor level of Re_W is probably too deep, since a review's effective-mass estimate (Krasheninnikov and others, Beilstein J. Nanotechnol. 17, 454) is 0.1 to 0.2 eV for the ionisation of such dopants in bulk crystals like MoS₂."]}, "run_times": ["search of many r²SCAN relaxations, four at a time, in the small cell, 13 runs (72 to 73 atoms): 744 to 2,365 s each on 16 vCPUs (AMD EPYC, Intel Xeon).", "r²SCAN relaxation, in the main cell, 47 runs: 48 to 284 s each on 8 vCPUs (AMD EPYC, Intel Xeon).", "HSE06 band edges, in the primitive cell (6 atoms): 13 s on 32 vCPUs (AMD EPYC).", "r²SCAN band edges, in the primitive cell, 2 runs (6 atoms): 6 to 11 s each on 32 vCPUs (AMD EPYC).", "HSE06 relaxation, in the main cell, 18 runs: 6 to 19 s each on one H100.", "r²SCAN relaxation, in the large cell, 4 runs: 4 to 8 s each on one H100."]}